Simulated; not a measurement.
{"formula": "NiRuIr", "space_group": "Ama2", "property": "optical response and colour of a metal", "method": {"name": "r²SCAN", "program": "dft", "known_error": "In our tests on 21 metals, its reflectance near 633 nm missed the measured one by 4 percentage points in the median, but by 19 to 28 in copper, TiN and AuAl₂, and in an earlier test by 38 in VN."}, "notes": ["The spectrum is that of independent particles, without local fields or spin–orbit coupling. The free electrons' damping isn't calculated, but taken as 0.1 eV. The transitions between bands are smeared by 0.1 eV, and their lifetimes, which would smooth peaks and dips, are left out.", "A reflectance is a flat surface's at normal incidence, and the colour is that of its mirror reflection in daylight. They and ε are means over polarisations. The film is free-standing and has that mean ε, and the sunlight is AM1.5G. The sphere is far smaller than the wavelength, and a value for a range is a mean over photon energy.", "The lowest plasmon is taken as the first energy at which ε₁ rises through zero with an ε₂ under 2, or under 5 if that zero is sharp."], "values": {"unscreened_plasma_energy_of_free_electrons_eV": 4.72, "least_unscreened_plasma_energy_over_polarisations_eV": 3.94, "polarisation_of_plasmon_and_onset": "along a", "lowest_plasmon_eV": null, "interband_onset_eV": null, "reflectance_percent": {"450 nm": 69, "550 nm": 70, "633 nm": 72, "650 nm": 72}, "permittivity_at_633_nm": {"ε1": -17, "ε2": 43}, "interband_ε2": {"0.5 eV": 140, "0.75 eV": 94, "1 eV": 88, "1.25 eV": 71, "1.5 eV": 60, "2 eV": 41, "3 eV": 26, "5 eV": 7.6}, "plasmonic_quality_−ε1/ε2_at_633_nm": 0.4, "colour_CIELAB": {"L*": 87, "a*": 2, "b*": 1, "C*": 2}, "sunlight_absorbed_by_an_opaque_piece_percent": 27, "daylight_through_a_10_nm_film_percent": 10, "width_of_hyperbolic_range_eV": 0.0, "absorption_of_a_small_sphere_in_water_um2_per_um3": {"400 to 700 nm": 7.2, "700 to 1350 nm": 2.1}, "mean_interband_ε2_from_800_to_2500_nm": 86}, "structure": {"cell": {"a": 4.287, "b": 4.529, "c": 7.9}, "sites": [["Ni", "4b", 0.25, 0.1708, 0], ["Ru", "4b", 0.25, 0.1748, 0.3386], ["Ir", "4b", 0.25, 0.1763, 0.6636]], "relaxed_in": "r²SCAN", "starting_structure": "a calculated one from the Alexandria database"}, "ground_state": {"method": "r²SCAN", "program": "dft", "energy_above_hull_meV_per_atom": 66, "magnetic_order": "none"}, "notes_on_the_results": {"notes": ["The free electrons' plasma energy is 4.72 eV (5.2 along a, 5.0 along b and 3.9 along c). The plasmon is given for light polarised along a, where the crystal conducts best. That polarisation's ε₁ first rises through zero at 9.49 eV, but with an ε₂ of 2.4 that is too damped to count as a plasmon. With such a loss a zero counts only if its width is under a fifth of its energy, and this one's width is 3.87 eV. That polarisation has no plasmon up to 24 eV.", "For light polarised along a, the ε₂ of the transitions between bands is already over 1 at 0.3 eV, the lowest energy that is looked at, so no onset is given.", "At 633 nm, depending on the polarisation, it reflects 75% along a, 69% along b and 74% along c, a contrast of 6 points.", "The absorption of a small sphere of it in water has no strong, clear peak between 0.5 and 5 eV, but rises to 55 μm² per μm³ by 5 eV. The sphere's plasmon needs ε₁ near −3.5 and a small ε₂.", "From 0.64 eV to 1.43 eV, ε₁ is negative for one polarisation and positive for another. But to count as hyperbolic it has to be larger in size than ε₂ in both, and no such range is 0.05 eV wide. Within that stretch it comes nearest at 0.80 eV, where ε is −54 + 97i along a, −7.5 + 93i along b and 16 + 98i along c."]}, "run_times": {"this_property": ["r²SCAN single point with independent-particle optics (6 atoms, 900 k-points, 450-point k-mesh for the optics, 109 bands, k·p interpolation between the k-points): 2.9 min on 4 vCPUs (Intel Xeon)."]}}